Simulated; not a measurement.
{"formula": "Cs3Re2NCl10", "space_group": "I4/mmm", "property": "band gap", "method": {"name": "HSE06, without phonons or spin–orbit coupling", "program": "dft", "known_error": "In our one test on a magnet of a 4d or 5d metal HSE06's gap was about 2 eV wider than the measured one, and in 44 magnetic insulators of 3d metals it missed by 0.7 eV on average."}, "notes": ["Whether the gap is direct is judged in the zone of the magnetic cell, which is twice as large as the crystal's primitive cell and folds its bands.", "Spin–orbit coupling, which is left out, may change this gap.", "An atomic sphere holds only a third to three quarters of a 4d or 5d ion's spin.", "The remaining notes are on the crystal's structure and ground state.", "The magnetic orders were compared without spin–orbit coupling, which is strong on Re, and can change which is lowest.", "r²SCAN+rVV10 can choose the wrong magnetic order, or give one to a crystal that really has none."], "caution": "The crystal's structure or ground state is in some doubt; see the notes after the results.", "values": {"band_gap_eV": 2.15, "gap_type": "indirect", "least_direct_gap_eV": 2.18, "band_gap_with_spin_orbit_eV": null, "sizes_of_the_largest_moments_within_atomic_spheres_μB": {"Re": 0.85, "N": 0.37}}, "structure": {"cell": {"a": 7.367, "c": 17.412}, "sites": [["Cs", "2a", 0, 0, 0], ["Cs", "4d", 0, 0.5, 0.25], ["Re", "4e", 0, 0, 0.3969], ["N", "2b", 0, 0, 0.5], ["Cl", "4e", 0, 0, 0.2551], ["Cl", "16m", 0.2258, 0.2258, 0.3893]], "relaxed_in": "r²SCAN+rVV10", "starting_structure": "a calculated one, made by putting other elements into a structure from the Materials Project or the Crystallography Open Database and relaxing it with the learned potential PET-OMat"}, "ground_state": {"method": "r²SCAN+rVV10", "program": "dft", "energy_above_hull_meV_per_atom": 14, "band_gap_eV": 1.21, "band_gap_with_spin_orbit_eV": 1.04, "magnetic_order": "antiferromagnetic"}, "notes_on_the_results": {"notes": ["HSE06 with spin–orbit coupling isn't set up here for magnets. The change that the coupling makes in r²SCAN+rVV10 would leave a gap of 1.98 eV, but what it does to this partly filled shell there needn't hold in HSE06.", "The remaining notes are on the crystal's structure and ground state.", "The ground state's band edges weren't searched for again with spin–orbit coupling, so its gap with that may be too wide."]}, "run_times": {"this_property": ["HSE06 single point with band energies (32 atoms, 8 k-points, bands at 4 k-points, spin-polarised): 56 s on 32 vCPUs (Intel Xeon)."]}}